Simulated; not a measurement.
{"formula": "K2ReN3", "space_group": "Cmcm", "property": "effective masses", "method": {"name": "r²SCAN without spin–orbit coupling or phonons, as the bare bands' conductivity masses, averaged over each edge's carriers at 300 K", "program": "The DFT code and BoltzTraP2 26.3.1"}, "notes": ["A carrier's mass is the harmonic mean over directions.", "The distance to the next band is the least at one k-point, among the states within 0.1 eV of the edge.", "Spin–orbit coupling on its heavy atoms can change the masses markedly.", "Values are capped at 50 mₑ. A heavier mass is only rough, and the interpolation's noise can make it far too light.", "Coordinates of k are in the reciprocal axes of the conventional cell."], "caution": "Some of these results are doubtful; see the notes after them.", "structure": {"cell": {"a": 11.856, "b": 6.852, "c": 6.022}, "sites": [["K", "8g", 0.1533, 0.2965, 0.25], ["Re", "4c", 0, 0.8384, 0.25], ["N", "4a", 0, 0, 0], ["N", "8g", 0.1212, 0.6917, 0.25]], "relaxed_in": "r²SCAN", "starting_structure": "a calculated one from the Alexandria database"}, "values": {"electron_mass_mₑ": 0.48, "electron_masses_by_direction_mₑ": {"along c": 0.18, "along b": 1.6, "along a": 29}, "electron_density_of_states_mass_mₑ": 1.5, "effective_density_of_conduction_states_at_300_K_per_cm3": 4.8e+19, "conduction_bottom_at": "zone-boundary point k = (1, 0, 0)", "distance_to_the_next_conduction_band_eV": 2.07, "hole_mass_mₑ": 9.5, "hole_masses_by_direction_mₑ": {"along b": 6.5, "along c": 6.5, "along a": "over 50"}, "hole_density_of_states_mass_mₑ": 13, "effective_density_of_valence_states_at_300_K_per_cm3": 1.2e+21, "valence_top_at": "near k = (0, 0.53, 0)", "distance_to_the_next_valence_band_eV": 0.0}, "ground_state": {"method": "r²SCAN", "program": "dft", "energy_above_hull_meV_per_atom": 48, "magnetic_order": "none"}, "notes_on_the_results": {"notes": ["Holes, whose edge lies at a point near k = (0, 0.53, 0): 6.47 mₑ along b, 6.52 along c and 130 along a, with a harmonic mean of 9.50. Their density-of-states mass, with all bands and valleys, is 12.9 mₑ. At the edge's own wavevector, the next band lies 0.28 eV lower. Among the states within 0.1 eV of the edge, that vertical distance falls to zero.", "The gap of these bands, 0.79 eV, is well under HSE06's with spin–orbit coupling, 1.39, so a light band's mass is probably too light.", "The remaining notes are on the crystal's structure and ground state.", "The crystal's relaxation began in space group Cmc2_1 with 12 atoms in the primitive cell, and ended within 0.03 Å of the higher symmetry of space group Cmcm.", "The crystal lies 48 meV per atom above another structure of this formula, one built by analogy with a form of Ba₂ReN₃, in space group Cmce.", "At its size, the gap in r²SCAN is typically 20 to 40% too narrow, by our tests, and can be under half the real one."], "on_the_method": {"known_error": "We have no test on bands as narrow as its holes', whose masses depend strongly on the functional, and whose real carriers often hop as small polarons."}}, "run_times": {"this_property": ["r²SCAN single point with band energies, 2 runs (12 atoms, 90 k-points): 14 s (bands at 47 k-points) and 14 s (bands at 1 k-point) on 4 vCPUs (AMD EPYC).", "r²SCAN single point with band energies, 5 runs (12 atoms, 90 k-points): from 16 s (bands at 249 k-points) to 28 s (bands at 320 k-points) on 16 vCPUs, summing to 1.7 min.", "BoltzTraP2, band interpolation and Boltzmann transport (12 atoms, 5 bands, 772 irreducible k-points): 24 s on 4 vCPUs (AMD EPYC).", "Together these used 31 vCPU-minutes."]}}